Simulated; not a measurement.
{"formula": "YBi3Cr4O12", "space_group": "Pm", "property": "Bader charges", "method": {"name": "r²SCAN+U (U = 1 eV on Cr), with Bader's analysis of the density", "program": "our DFT code", "known_error": "In our tests on over 100 crystals, our DFT code's and VASP's mean charges of an element differed by 0.01 e in the median, and by about 0.3 e at most, in perchlorates, where our DFT code's match a calculation with all the electrons."}, "notes": ["A Bader charge is not an oxidation state: in a salt it's usually smaller, and in an alloy it also counts how the atoms share the space.", "Our own script averages the atoms' charges, and gives any maximum of the density on a bond between two like atoms of a non-metal or metalloid to those atoms.", "The values leave out spin–orbit coupling.", "The remaining notes are on the crystal's structure and ground state.", "In our tests on oxides, the gap in r²SCAN with a U missed measured ones by 0.5 eV on average, and was about as often too wide as too narrow.", "With spin–orbit coupling a gap in r²SCAN+U is usually too narrow, so it needn't be nearer the real one than the gap without.", "r²SCAN+U can choose the wrong magnetic order, or give one to a crystal that really has none."], "structure": {"cell": {"a": 5.367, "b": 7.697, "c": 5.566, "beta": 90.03}, "sites": [["Y", "1a", -0.0003, 0, 0.0013], ["Bi", "1a", 0.4752, 0, 0.5101], ["Bi", "1b", 0.4964, 0.5, 0.6098], ["Bi", "1b", 0.9783, 0.5, 0.1077], ["Cr", "2c", 0.4846, 0.2467, 0.063], ["Cr", "2c", 0.9847, 0.2476, 0.5616], ["O", "1a", 0.5868, 0, 0.0862], ["O", "1a", 0.8948, 0, 0.5967], ["O", "1b", 0.076, 0.5, 0.538], ["O", "1b", 0.3952, 0.5, 0.0406], ["O", "2c", 0.1788, 0.1987, 0.2603], ["O", "2c", 0.2771, 0.1983, 0.7732], ["O", "2c", 0.6796, 0.292, 0.3636], ["O", "2c", 0.7885, 0.2893, 0.8621]], "relaxed_in": "r²SCAN+U (U = 1 eV on Cr)", "starting_structure": "a guess, made by putting other elements into another crystal's structure, and relaxing or resizing it with learned potentials"}, "values": {"mean_charges_e": {"Y": 2.25, "Bi": 1.97, "Cr": 1.86, "O": -1.3}, "mean_basin_volumes_Å3": {"Y": 12.2, "Bi": 16.1, "Cr": 7.5, "O": 11.6}}, "ground_state": {"method": "r²SCAN+U", "program": "our DFT code", "energy_above_hull_meV_per_atom": 19, "magnetic_order": "antiferromagnetic"}, "run_times": {"this_property": ["Our DFT code, r²SCAN+U single point with Bader charges (20 atoms, 180 k-points, spin-polarised): 79 s on 16 vCPUs (AMD EPYC)."]}}